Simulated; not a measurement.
{"material": "ZrO2 with Mg on 3.12% of the cation sites and compensating vacancies on 1.56% of the O sites, as a (001) film at -1% biaxial strain", "series": ["Fluorite oxides with 1 Mg on cation sites and 1 anion vacancy, in a cell of 32 formula units, as a (001) film at -1% strain: the host changes", "ZrO2 with 1 X on cation sites and 1 anion vacancy, in a cell of 32 formula units, as a (001) film at -1% strain: the element X changes", "ZrO2 with 1 Mg on cation sites and 1 anion vacancy, in a cell of 32 formula units, as a (001) film: the strain changes"], "method": "Plane-wave PAW DFT in our DFT code, with static nuclei, in a neutral periodic cell of 32 formula units, Zr31MgO63. Structures were searched with the learned potential PET-MAD, which also proposed the steps, and relaxed on r²SCAN+rVV10's forces at the k-point (¼, ¼, ¼). Values in r²SCAN, PBEsol and LDA are each relaxed again in that functional, on its own lattice, and HSE06's are single points on the r²SCAN+rVV10 structures. Energies, gaps and charges are taken on four k-points that include Γ, after a search for lower electronic states, which also tries spin in the main method, and in the others if the gap is narrow. A gap is between the last filled and the first empty level there, a defect's included. The smooth cutoff is centred at 570 eV, or 510 eV in HSE06. The film is a bulk cell with no surfaces, whose plane is held at this strain from the same composition's stress-free polar phase (positive is tensile). It can stretch and shear out of that plane. The polar phase's long axis is a, its polar and spacer layers alternate along b, and its polar axis is c. Space groups are those of the pure oxides. Each phase was tested for a plateau by relaxing its atoms further, towards 0.001 eV/Å, and then its cell if they moved, and any fall of over 0.5 meV per formula unit was kept. The cations are in one fixed quasi-random arrangement. Coordinations are Hoppe's effective ones, with their weighted bond lengths. PET-MAD tried each compensating vacancy or guest anion on each site in turn, separately in each stress-free phase. The search for the tetragonal phase leans against forms in which Hf and Zr lose their eighth bond, and of two searches for a sevenfold phase, one that keeps it whole is preferred to one that half collapses. Each rival phase is clamped to the same plane, in the lowest of the orientations that fit it best. The polar phase has the film's named orientation, and is listed again in its own lowest one, which is the fair match for its rivals. Lattices are in the first one's axes. The orientations that are tried follow the pure phase's shape and symmetry, so with dopants or vacancies an untried one can lie lower. The other methods keep the main one's orientations, which needn't be their lowest, as the functionals differ in how far they favour a denser one. A phase that wasn't found may last in an orientation that fits less well. Two cells' levels are lined up by the mean electrostatic potential at their O atoms. There is no vibrational, surface or interface energy.", "known_errors": ["The checks against measurements give mean differences, for r²SCAN+rVV10 unless another method is named. Our marks were set beforehand. A value's is in brackets, and changes between compositions or stresses have to be within 50% of their size, with 80% going the right way.", "The polar phase's lattice constants, against measured ones of HfO2 with Ce, Y or Zr and of ZrO2: 0.6% off on 16 values (mark 1%). This met our marks.", "The HSE06 gap, against a film of Hf0.5Zr0.5O2: 6% too high on 1 value (mark 10%). This met our marks.", "The tetragonal phase's energy over the monoclinic's at 0 K, against the heats of that change in hot HfO2 and ZrO2: 28% too high on 2 values (mark 30%); the change is 98% off. This missed our marks.", "Whether the dopants with which one lab found a high remanent polarisation (Y, La, Sr, Ba, Nd, Sm and Er) favour polar over monoclinic HfO2, at 6.25%, more than those with a low one (Al, Ga, In, Mg, Co and Ni): 42 of 42 pairs go the right way. This met our marks. The order within either group wasn't tested.", "Which way HfO2's phases move with more Y, Sr, Ba, Mg or Ce, against experiment: 5 of 6 go the right way. This met our marks. The wrong one is Mg's.", "Other dopants weren't checked, nor the effects of vacancies or strain.", "VASP's r²SCAN+rVV10 differs by 6% on 23 energies (of 36 meV per formula unit on average).", "In undoped crystals, on 33 energies (of 47 meV per formula unit on average), the differences from the RPA are 6% for r²SCAN+rVV10, 33% for r²SCAN, 13% for PBEsol, 35% for LDA and 50% for HSE06.", "A doped cell's stress-free phases are searched twice, the second time harder. So a lower form may remain.", "Another quasi-random arrangement of the dopants changed 84 energies between phases by 24% on average, and 28 meV per formula unit at most."], "energy_over_the_polar_phase_meV_per_formula_unit": {"monoclinic (P2₁/c)": {"r²SCAN+rVV10": -24.8, "r²SCAN": -39.0, "PBEsol": -40.9, "LDA": -27.8, "HSE06": -48.8, "methods_agree_on_the_sign": "yes"}, "antipolar orthorhombic (Pbca)": {"r²SCAN+rVV10": -15.8, "r²SCAN": -12.6, "PBEsol": -12.9, "LDA": -14.1, "HSE06": -10.0, "methods_agree_on_the_sign": "yes"}, "tetragonal (P4₂/nmc)": {"r²SCAN+rVV10": 15.2, "r²SCAN": 20.3, "PBEsol": 14.7, "LDA": -1.9, "HSE06": 21.1, "methods_agree_on_the_sign": "too close to tell"}, "best-oriented polar": {"r²SCAN+rVV10": 0.0, "r²SCAN": 0.0, "PBEsol": 0.0, "LDA": 0.0, "HSE06": 0.0, "methods_agree_on_the_sign": "too close to tell"}}, "lowest_of_these": {"r²SCAN+rVV10": "monoclinic", "r²SCAN": "monoclinic", "PBEsol": "monoclinic", "LDA": "monoclinic", "HSE06": "monoclinic"}, "changes": {"from": "ZrO2 with Mg on 3.12% of the cation sites and compensating vacancies on 1.56% of the O sites, as a (001) film at 0% biaxial strain", "the monoclinic (P2₁/c) phase's energy over that of the polar phase in the film's named orientation, in meV per formula unit": {"r²SCAN+rVV10": 3.2, "r²SCAN": 2.3, "PBEsol": 3.8, "LDA": 4.9, "HSE06": 2.7, "methods_agree_on_the_sign": "yes"}, "the antipolar orthorhombic (Pbca) phase's energy over that of the polar phase in the film's named orientation, in meV per formula unit": {"r²SCAN+rVV10": -6.5, "r²SCAN": -7.2, "PBEsol": -5.7, "LDA": -4.7, "HSE06": -6.9, "methods_agree_on_the_sign": "yes"}, "the tetragonal (P4₂/nmc) phase's energy over that of the polar phase in the film's named orientation, in meV per formula unit": {"r²SCAN+rVV10": -7.1, "r²SCAN": -5.4, "PBEsol": -8.3, "LDA": -13.0, "HSE06": -6.7, "methods_agree_on_the_sign": "yes"}, "the best-oriented polar phase's energy over that of the polar phase in the film's named orientation, in meV per formula unit": {"r²SCAN+rVV10": 0.0, "r²SCAN": 0.0, "PBEsol": 0.0, "LDA": 0.0, "HSE06": 0.0, "methods_agree_on_the_sign": "too close to tell"}, "the polar phase's gap, in eV": {"r²SCAN+rVV10": 0.02, "r²SCAN": 0.02, "PBEsol": 0.01, "LDA": 0.02, "HSE06": 0.02, "methods_agree_on_the_sign": "too close to tell"}, "the polar phase's last filled and first empty levels, in eV": {"HSE06": [0.01, 0.03]}}, "phases": {"polar orthorhombic (Pca2₁)": {"search": "PET-MAD relaxed 17 starts, of which 17 kept this phase, and r²SCAN+rVV10 refined 1.", "r²SCAN+rVV10": {"a_b_c_A": [5.209, 5.008, 5.126], "angles_deg": [89.9, 90.1, 90.0], "volume_per_cation_site_A3": 33.43, "by_element": {"Mg": {"coordination": 5.6, "bond_A": 2.105, "bader_charge_e": 1.77}, "Zr": {"coordination": 6.7, "bond_A": 2.135, "bader_charge_e": 2.69}, "O": {"coordination": 3.4, "bond_A": 2.134, "bader_charge_e": -1.35}}, "mean_anion_shifts_from_fluorite_A": {"tetragonal_along_a": 0.338, "polar_along_c": 0.282, "antipolar_along_c": 0.278}, "mean_stress_in_the_plane_GPa": -4.6, "rms_shift_from_the_pure_phase_A": 0.08}, "r²SCAN": {"a_b_c_A": [5.224, 5.019, 5.139], "angles_deg": [89.9, 90.1, 90.0]}, "PBEsol": {"a_b_c_A": [5.195, 4.998, 5.115], "angles_deg": [89.9, 90.1, 90.0]}, "LDA": {"a_b_c_A": [5.151, 4.964, 5.077], "angles_deg": [89.9, 90.2, 90.0]}, "gap_eV": {"r²SCAN+rVV10": 4.02, "r²SCAN": 4.08, "PBEsol": 3.6, "LDA": 3.58, "HSE06": 5.16}, "lowest_sites_found": [{"what": "anion vacancy", "bonded_sites": ["Mg", "Zr", "Zr"], "nearest_dopant_A": 2.0}]}, "monoclinic (P2₁/c)": {"search": "PET-MAD relaxed 20 starts, of which 20 kept this phase, and r²SCAN+rVV10 refined 2.", "r²SCAN+rVV10": {"a_b_c_A": [5.209, 5.008, 5.33], "angles_deg": [98.3, 90.0, 90.0], "volume_per_cation_site_A3": 34.4, "by_element": {"Mg": {"coordination": 5.7, "bond_A": 2.102, "bader_charge_e": 1.77}, "Zr": {"coordination": 6.6, "bond_A": 2.128, "bader_charge_e": 2.67}, "O": {"coordination": 3.4, "bond_A": 2.128, "bader_charge_e": -1.34}}, "mean_stress_in_the_plane_GPa": -5.1}, "r²SCAN": {"a_b_c_A": [5.224, 5.019, 5.359], "angles_deg": [98.4, 90.0, 90.0]}, "PBEsol": {"a_b_c_A": [5.195, 4.998, 5.332], "angles_deg": [98.6, 90.0, 90.0]}, "LDA": {"a_b_c_A": [5.151, 4.964, 5.287], "angles_deg": [98.6, 90.0, 90.0]}, "gap_eV": {"r²SCAN+rVV10": 4.09, "r²SCAN": 4.13, "PBEsol": 3.66, "LDA": 3.62, "HSE06": 5.21}, "last_filled_and_first_empty_levels'_shifts_from_the_polar_phase_eV": {"HSE06": [-0.11, -0.06]}, "lowest_sites_found": [{"what": "anion vacancy", "bonded_sites": ["Mg", "Zr", "Zr"], "nearest_dopant_A": 2.0}]}, "antipolar orthorhombic (Pbca)": {"search": "PET-MAD relaxed 19 starts, of which 19 kept this phase, and r²SCAN+rVV10 refined 3.", "r²SCAN+rVV10": {"a_b_c_A": [5.209, 5.008, 5.118], "angles_deg": [90.0, 89.8, 90.0], "volume_per_cation_site_A3": 33.37, "by_element": {"Mg": {"coordination": 5.8, "bond_A": 2.122, "bader_charge_e": 1.77}, "Zr": {"coordination": 6.7, "bond_A": 2.14, "bader_charge_e": 2.69}, "O": {"coordination": 3.4, "bond_A": 2.138, "bader_charge_e": -1.35}}, "mean_stress_in_the_plane_GPa": -3.0}, "r²SCAN": {"a_b_c_A": [5.224, 5.019, 5.13], "angles_deg": [90.0, 89.8, 90.0]}, "PBEsol": {"a_b_c_A": [5.195, 4.998, 5.107], "angles_deg": [90.0, 89.8, 90.0]}, "LDA": {"a_b_c_A": [5.151, 4.964, 5.068], "angles_deg": [90.0, 89.8, 90.0]}, "gap_eV": {"r²SCAN+rVV10": 4.07, "r²SCAN": 4.14, "PBEsol": 3.64, "LDA": 3.62, "HSE06": 5.22}, "last_filled_and_first_empty_levels'_shifts_from_the_polar_phase_eV": {"HSE06": [-0.1, -0.05]}, "lowest_sites_found": [{"what": "anion vacancy", "bonded_sites": ["Mg", "Zr", "Zr"], "nearest_dopant_A": 2.0}]}, "tetragonal (P4₂/nmc)": {"search": "PET-MAD relaxed 18 starts, of which 18 kept this phase, and r²SCAN+rVV10 refined 2.", "r²SCAN+rVV10": {"a_b_c_A": [5.209, 5.008, 5.096], "angles_deg": [89.8, 90.2, 90.0], "volume_per_cation_site_A3": 33.23, "by_element": {"Mg": {"coordination": 5.0, "bond_A": 2.093, "bader_charge_e": 1.77}, "Zr": {"coordination": 6.7, "bond_A": 2.149, "bader_charge_e": 2.69}, "O": {"coordination": 3.4, "bond_A": 2.148, "bader_charge_e": -1.35}}, "mean_stress_in_the_plane_GPa": -2.6, "rms_shift_from_the_pure_phase_A": 0.09, "share_of_Hf_and_Zr_with_eight_bonds_of_those_that_vacancies_allow": 1}, "r²SCAN": {"a_b_c_A": [5.224, 5.019, 5.109], "angles_deg": [89.9, 90.2, 90.0]}, "PBEsol": {"a_b_c_A": [5.195, 4.998, 5.082], "angles_deg": [89.8, 90.2, 90.0]}, "LDA": {"a_b_c_A": [5.151, 4.964, 5.039], "angles_deg": [89.8, 90.2, 90.0]}, "gap_eV": {"r²SCAN+rVV10": 4.5, "r²SCAN": 4.53, "PBEsol": 3.96, "LDA": 3.93, "HSE06": 5.63}, "last_filled_and_first_empty_levels'_shifts_from_the_polar_phase_eV": {"HSE06": [-0.1, 0.37]}, "lowest_sites_found": [{"what": "anion vacancy", "bonded_sites": ["Mg", "Zr", "Zr", "Zr"], "nearest_dopant_A": 2.1}]}, "best-oriented polar": {"search": "PET-MAD relaxed 20 starts, of which 20 kept this phase, and r²SCAN+rVV10 refined 3.", "r²SCAN+rVV10": {"a_b_c_A": [5.209, 5.008, 5.126], "angles_deg": [89.9, 90.1, 90.0], "volume_per_cation_site_A3": 33.43, "by_element": {"Mg": {"coordination": 5.6, "bond_A": 2.105, "bader_charge_e": 1.77}, "Zr": {"coordination": 6.7, "bond_A": 2.135, "bader_charge_e": 2.69}, "O": {"coordination": 3.4, "bond_A": 2.134, "bader_charge_e": -1.35}}, "mean_stress_in_the_plane_GPa": -4.6}, "r²SCAN": {"a_b_c_A": [5.224, 5.019, 5.139], "angles_deg": [89.9, 90.1, 90.0]}, "PBEsol": {"a_b_c_A": [5.195, 4.998, 5.115], "angles_deg": [89.9, 90.1, 90.0]}, "LDA": {"a_b_c_A": [5.151, 4.964, 5.077], "angles_deg": [89.9, 90.2, 90.0]}, "gap_eV": {"r²SCAN+rVV10": 4.02, "r²SCAN": 4.08, "PBEsol": 3.6, "LDA": 3.58, "HSE06": 5.16}, "last_filled_and_first_empty_levels'_shifts_from_the_polar_phase_eV": {"HSE06": [0.0, 0.0]}}, "non-polar orthorhombic (Pbcn)": {"not_found": "It wasn't found without stress, so it wasn't tried as a film."}}, "r²SCAN+rVV10_structure_of_the_polar_phase": {"cell_A": [[10.417, 0.0, 0.0], [0.0, 10.016, 0.0], [-0.023, 0.018, 10.253]], "fractional_positions": {"Mg": "0.0279 0.0299 0.0127", "Zr": "0.0165 0.0089 0.4967; 0.9855 0.2392 0.2467; 0.9859 0.2382 0.7503; 0.0145 0.5122 0.0013; 0.0168 0.5050 0.4965; 0.9858 0.7440 0.2510; 0.9906 0.7347 0.7347; 0.2320 0.0097 0.2483; 0.2285 0.0087 0.7543; 0.2647 0.2405 0.9983; 0.2662 0.2391 0.4996; 0.2341 0.5096 0.2479; 0.2350 0.5062 0.7514; 0.2609 0.7473 0.9975; 0.2668 0.7421 0.4994; 0.5171 0.0106 0.9989; 0.5168 0.0094 0.4994; 0.4839 0.2403 0.2499; 0.4844 0.2385 0.7480; 0.5099 0.5053 0.0018; 0.5159 0.5082 0.5019; 0.4817 0.7413 0.2512; 0.4829 0.7418 0.7500; 0.7379 0.0119 0.2457; 0.7384 0.0102 0.7482; 0.7701 0.2373 0.9978; 0.7667 0.2402 0.4993; 0.7352 0.5045 0.2531; 0.7350 0.5075 0.7556; 0.7484 0.7368 0.0119; 0.7639 0.7408 0.5007", "O": "0.1358 0.1511 0.1282; 0.1182 0.1464 0.3760; 0.1325 0.1426 0.6246; 0.1237 0.1549 0.8737; 0.0644 0.4142 0.1806; 0.1850 0.4095 0.4294; 0.0673 0.4094 0.6794; 0.1851 0.4158 0.9354; 0.1307 0.6493 0.1236; 0.1183 0.6448 0.3746; 0.1342 0.6424 0.6223; 0.1122 0.6454 0.8721; 0.0655 0.9127 0.1891; 0.1857 0.9112 0.4317; 0.0651 0.9086 0.6759; 0.1604 0.9042 0.9257; 0.3844 0.1045 0.1238; 0.3682 0.1042 0.3748; 0.3827 0.1033 0.6251; 0.3686 0.1020 0.8753; 0.3176 0.3411 0.1810; 0.4356 0.3378 0.4336; 0.3169 0.3386 0.6811; 0.4344 0.3378 0.9283; 0.3805 0.6062 0.1259; 0.3672 0.6043 0.3760; 0.3834 0.6045 0.6263; 0.3630 0.6077 0.8764; 0.3170 0.8417 0.1782; 0.4346 0.8395 0.4305; 0.3145 0.8390 0.6826; 0.4315 0.8430 0.9299; 0.6331 0.1455 0.1237; 0.6192 0.1443 0.3736; 0.6328 0.1454 0.6240; 0.6195 0.1445 0.8743; 0.5652 0.4095 0.1830; 0.6841 0.4100 0.4325; 0.5679 0.4112 0.6847; 0.6861 0.4147 0.9358; 0.6276 0.6405 0.1310; 0.6164 0.6451 0.3782; 0.6349 0.6443 0.6298; 0.6102 0.6435 0.8801; 0.5714 0.9054 0.1745; 0.6853 0.9098 0.4283; 0.5682 0.9096 0.6800; 0.6948 0.9095 0.9297; 0.8834 0.1074 0.1233; 0.8688 0.1039 0.3736; 0.8833 0.1049 0.6226; 0.8708 0.1038 0.8729; 0.8167 0.3393 0.1796; 0.9334 0.3384 0.4288; 0.8151 0.3398 0.6809; 0.9303 0.3494 0.9237; 0.8789 0.6053 0.1259; 0.8664 0.6049 0.3767; 0.8839 0.6003 0.6257; 0.8677 0.6395 0.8793; 0.8200 0.8418 0.1732; 0.9343 0.8366 0.4341; 0.8208 0.8394 0.6839"}}, "run_times": ["one phase's search with PET-MAD, and its r²SCAN+rVV10 relaxations in our DFT code, 5 runs (95 atoms): 528 to 656 s each on 4 vCPUs (AMD EPYC).", "one phase's search with PET-MAD, and its r²SCAN+rVV10 relaxations in our DFT code, 5 runs (95 atoms): 597 to 1,174 s each on 8 vCPUs (AMD EPYC).", "tighter r²SCAN+rVV10 relaxations of the phases in our DFT code, 6 runs (95 atoms): 39 to 129 s each on 8 vCPUs (AMD EPYC, Intel Xeon).", "one phase's r²SCAN+rVV10 relaxations in our DFT code as a clamped film, with starts and steps from PET-MAD, 5 runs (95 atoms): 88 to 425 s each on 8 vCPUs (AMD EPYC, Intel Xeon).", "r²SCAN+rVV10 single points in our DFT code, with a search for lower electronic states and Bader charges (95 atoms): 1,296 s on 8 vCPUs (AMD EPYC 9755).", "the phases, bands and saddle relaxed again in r²SCAN, in our DFT code, with steps from PET-MAD (95 atoms): 1,345 s on 8 vCPUs (Intel Xeon).", "tighter r²SCAN relaxations of the phases in our DFT code (95 atoms): 301 s on 8 vCPUs (Intel Xeon).", "r²SCAN single points in our DFT code, with a search for lower electronic states (95 atoms): 724 s on 8 vCPUs (Intel Xeon).", "the phases, bands and saddle relaxed again in PBEsol, in our DFT code, with steps from PET-MAD (95 atoms): 913 s on 8 vCPUs (Intel Xeon).", "tighter PBEsol relaxations of the phases in our DFT code (95 atoms): 214 s on 8 vCPUs (Intel Xeon).", "PBEsol single points in our DFT code, with a search for lower electronic states (95 atoms): 160 s on 8 vCPUs (Intel Xeon).", "the phases, bands and saddle relaxed again in LDA, in our DFT code, with steps from PET-MAD (95 atoms): 1,133 s on 8 vCPUs (Intel Xeon).", "tighter LDA relaxations of the phases in our DFT code (95 atoms): 163 s on 8 vCPUs (Intel Xeon).", "LDA single points in our DFT code, with a search for lower electronic states (95 atoms): 152 s on 8 vCPUs (AMD EPYC 9755).", "HSE06 single points in our DFT code, with a search for lower electronic states (95 atoms): 2,133 s on 16 vCPUs (AMD EPYC)."]}